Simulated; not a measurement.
{"formula": "BaO2", "space_group": "C2/c", "property": "point defect", "of": {"defect": "F on O's site"}, "method": {"name": "r²SCAN supercell at one k-point, searched from several starting structures in PBEsol, corrected for its size, and set against HSE06's band edges", "program": "VASP 6.6.1, with our DFT code for the band edges and the permittivity, and pydefect 0.10.1 for the correction"}, "notes": ["Charges from +1 to −3 were calculated, in a supercell of 54 atoms whose images lie 9.5 Å apart. There, at one mean-value k-point, away from Γ, VASP relaxed 15 defect structures with PBEsol, and then, with r²SCAN, the best at each charge that the defect held. A relaxation stops, often at its first step in the second functional, once it is predicted to gain under 4 meV more in the first or 8 meV in the second, and that gain is counted. One that runs out of steps may have up to 50 meV left. The size correction (after Kumagai and Oba) uses a static permittivity of 13.2 to 19.2 by axis.", "The remaining notes are on the crystal's structure and ground state.", "The gap in r²SCAN is typically 20 to 30% too narrow, by our tests."], "caution": "Some of these results are doubtful; see the notes after them.", "structure": {"cell": {"a": 6.978, "b": 4.308, "c": 6.764, "beta": 101.95}, "sites": [["Ba", "4e", 0, 0.1712, 0.25], ["O", "8f", 0.1882, 0.371, 0.9433]], "relaxed_in": "r²SCAN", "starting_structure": "a calculated one from the Alexandria database"}, "values": {"stable_charges": null, "transition_levels": null, "formation_energy_with_fermi_level_at_valence_band_top_eV": null, "formation_energy_with_fermi_level_in_mid_gap_eV": null}, "ground_state": {"method": "r²SCAN", "program": "our DFT code", "energy_above_hull_meV_per_atom": 32, "magnetic_order": "none"}, "notes_on_the_results": {"notes": ["The band edges are HSE06's, by our DFT code, 5.0 eV apart. Aligned by the mean electrostatic potential, HSE06's valence-band top lies 0.82 eV below r²SCAN's, and its conduction-band bottom 0.34 eV above r²SCAN's, whose gap is 3.83 eV with the supercell's settings. Unless it is said below, a deep level stays put while those edges move, so its depth changes by that edge's shift.", "The defect's levels aren't settled, since at a charge of −3 the whole cell rearranged.", "The study goes on without counting those runs of the defect, so none of the numbers below is settled. That leaves no calculated state at a charge of −3, though one there may be stable. It may lie far lower, so any formation energy below may be far too high, and any charge beyond those that were calculated is a guess. As the Fermi level rises through the gap, the defect's charge goes from 0 to −1, then −2. (0/−1) lies 1.61 eV above the valence-band top and 3.38 eV below the conduction-band bottom: its hole traps itself on a bonded pair of O that were 1.49 Å apart. That comes from the closed shell's own orbital, counted from the band edge, which avoids the self-interaction that spreads such a carrier. This level moves with that edge, so HSE06's shift is no part of its depth. (−1/−2) lies 2.89 eV above the valence-band top and 2.10 eV below the conduction-band bottom.", "At a charge of −1, it has 4 Ba at 2.46 to 2.58 Å and 5 O at 2.59 to 2.83 Å, where O had 1 O at 1.46 Å and 1 Ba at 2.57 Å, and lies 2.0 Å off the site. At a charge of −2, with one unpaired electron and 91% of the atoms' spin on two O, it has 4 Ba at 2.48 to 2.58 Å and 5 O at 2.64 to 2.83 Å, where O had 1 O at 1.46 Å and 1 Ba at 2.57 Å, and lies 1.9 Å off the site, and 2 O atoms have moved 0.6 to 0.8 Å away from the defect's site. At a charge of 0 the defect has the trapped hole. It is shared by two O that were already bonded, and hold 49% and 39% of its orbital. Their bond shortens from 1.49 to 1.35 Å. The first O's 5 bonds to Ba, of 2.64 to 3.50 Å, lengthen by between 0.00 and 0.25 Å.", "Formation energy, not settled: 0.31 eV with the Fermi level in mid-gap (1.20 eV at the valence-band top and −4.28 eV at the conduction-band bottom), with chemical potentials, counted from the elements at 0 K, of −3.84 eV for F and −0.65 eV for O, in equilibrium with solid BaO from the Materials Project and solid BaF₂ from the Materials Project. By these energies the crystal can't form from O₂ at 1000 K and 1 bar (−1.10 eV for O), so the growth that needs the least of that gas is taken, whether or not it is the best. Where the energy is below zero, the defect would form until it had moved the Fermi level.", "At a charge of −2 the defect can capture a hole from the valence-band top, which frees 2.89 eV. Its luminescence isn't settled, since its levels aren't, so these numbers are only for information. The atoms then move, by 5.2 amu^½ Å in mass-weighted distance, and give 2.37 eV to phonons, so the emission peaks at 0.52 eV. Of that relaxation, 0.39 eV is the correction for the cell's size, mostly for the ions' polarisation beyond it. The motion and its forces are only those within the cell. By the forces that set off that motion, the phonons' mean energy is 21 meV, and so the Huang–Rhys factor is 114. That makes the band 0.52 eV wide at half its height in the cold, and 0.85 eV at 300 K. The two states' parabolas cross 0.03 eV up, which is the classical barrier to capture without light. Any error in HSE06's gap passes into these energies.", "At a charge of −3 at least one starting structure didn't settle, or rearranged the whole cell, and is left out.", "These further numbers aren't settled. A state at a charge of −3 isn't counted, since the whole cell rearranged. If it is counted, then by r²SCAN's own states, at 0, −1, −2 and −3, without the trapped one, (−1/−3) lies 2.31 eV above the valence-band top. The formation energy in mid-gap is then −0.05 eV, under the conditions of growth that favour the defect most.", "At a charge of −1 it has moved so far that it is really an interstitial beside a vacancy. Only the nearest neighbours are listed, so longer bonds may be left out.", "The remaining notes are on the crystal's structure and ground state.", "The crystal lies 32 meV per atom above another structure of this formula, a measured one (COD 9013413) in space group I4/mmm."], "on_the_method": {"known_error": "Twenty donors' levels were 0.15 eV from measured ones on average, but the seven deeper than 0.1 eV were 0.4 off and the worst 1.4; formation energies were 0.5 eV off for Schottky and Frenkel pairs, nearly all in halides, and a like calculation of neutral oxygen vacancies was 0.8 eV off."}}, "run_times": {"this_property": ["Our DFT code, r²SCAN single point (6 atoms, 96 k-points): 5 s on 4 vCPUs (AMD EPYC).", "Our DFT code, HSE06 single point with band energies (6 atoms, 63 k-points, bands at 3 k-points): 26 s on 16 vCPUs (AMD EPYC).", "Our DFT code, r²SCAN single point with band energies (6 atoms, 196 k-points, bands at 4 k-points): 9 s on 4 vCPUs (AMD EPYC).", "Our DFT code, r²SCAN DFPT Γ-point phonons, permittivity and Born charges with their ground state (6 atoms, 96 k-points, further k-points of its own for the field's response): 13 s on 16 vCPUs (AMD EPYC).", "pydefect, finite-size charge corrections, 30 runs: 2 to 4 s each on 4 vCPUs, summing to 77 s.", "Its runs, timed or not, include those on the perfect crystal, and any on an element, but not those behind its hull of competing phases."]}}